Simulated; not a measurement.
{"formula": "ScZrMoO6", "space_group": "P4_2nm", "property": "infrared spectrum", "method": {"name": "r²SCAN+U (U = 2.7 eV on Mo), from the harmonic vibrations at Γ and the Born charges, with those charges from Berry phases, and with the electronic permittivity in HSE06", "program": "dft", "known_error": "In our tests of r²SCAN on 200 measured infrared and Raman lines of 41 crystals, half of the frequencies were within 1.6% and nine in ten within 7%, soft ones worst, but no intensity was compared with a measurement; none of those tests was on a magnet."}, "notes": ["By symmetry, the optical modes are 3B1 + 9B2, seen in Raman spectra alone; 8A1 + 14E, seen in both Raman and infrared spectra; and 3A2, seen in neither.", "Only a few kinds of bond are examined in naming a mode's motion, so it may also stretch others.", "The magnetic order has less symmetry than the atoms, and the modes are averaged over its domains, so any splitting that it causes is left out.", "The lines are at their harmonic, transverse frequencies. Stability away from Γ wasn't calculated. Intensities are areas, averaged over directions and for a mole of the formula as it's written. A relative one has the largest as 100, and is null where symmetry forbids the line. Brackets give the direction of the field that is absorbed. Only the main shares of the kinetic energy are given.", "The remaining notes are on the crystal's structure and ground state.", "The gap in r²SCAN+U may be too narrow, but a U on Mo or W can also open a gap in a crystal that is really a metal.", "r²SCAN+U can choose the wrong magnetic order, or give one to a crystal that really has none.", "A U can give moments to a compound with one d electron that really has none, as it does the metal SrVO₃, and VO₂, whose ions really pair."], "caution": "Some of these results are doubtful; see the notes after them.", "values": {"infrared_active_lines": 22, "strongest_line_cm-1": 462, "its_intensity_km_per_mol": 3460, "total_intensity_km_per_mol": 15908, "highest_polar_longitudinal_frequency_cm-1": 808, "lines": [{"frequency_cm-1": 65, "symmetry": "E (⊥ c)", "relative_intensity": 27, "raman_active": true, "kinetic_energy": "Zr 66%, Mo 22%"}, {"frequency_cm-1": 124, "symmetry": "B2", "relative_intensity": null, "raman_active": true, "kinetic_energy": "Zr 42%, Mo 31%, Sc 20%"}, {"frequency_cm-1": 124, "symmetry": "E (⊥ c)", "relative_intensity": 22, "raman_active": true, "kinetic_energy": "Sc 59%"}, {"frequency_cm-1": 126, "symmetry": "B1", "relative_intensity": null, "raman_active": true, "kinetic_energy": "O 100%"}, {"frequency_cm-1": 150, "symmetry": "E (⊥ c)", "relative_intensity": 52, "raman_active": true, "kinetic_energy": "O 54%, Mo 28%, Zr 15%"}, {"frequency_cm-1": 200, "symmetry": "A2", "relative_intensity": null, "raman_active": false, "kinetic_energy": "O 100%"}, {"frequency_cm-1": 208, "symmetry": "A2", "relative_intensity": null, "raman_active": false, "kinetic_energy": "O 100%"}, {"frequency_cm-1": 237, "symmetry": "E (⊥ c)", "relative_intensity": 8, "raman_active": true, "kinetic_energy": "O 68%, Sc 15%"}, {"frequency_cm-1": 249, "symmetry": "A1 (∥ c)", "relative_intensity": 70, "raman_active": true, "kinetic_energy": "Zr 57%, O 42%"}, {"frequency_cm-1": 256, "symmetry": "B2", "relative_intensity": null, "raman_active": true, "kinetic_energy": "Zr 40%, Mo 35%, O 22%"}, {"frequency_cm-1": 259, "symmetry": "E (⊥ c)", "relative_intensity": 26, "raman_active": true, "kinetic_energy": "O 74%, Zr 17%"}, {"frequency_cm-1": 277, "symmetry": "E (⊥ c)", "relative_intensity": 12, "raman_active": true, "kinetic_energy": "Mo 41%, O 36%, Zr 22%"}, {"frequency_cm-1": 290, "symmetry": "A1 (∥ c)", "relative_intensity": 56, "raman_active": true, "kinetic_energy": "Sc 53%, O 29%"}, {"frequency_cm-1": 295, "symmetry": "E (⊥ c)", "relative_intensity": 0, "raman_active": true, "kinetic_energy": "Sc 53%, O 28%, Mo 17%"}, {"frequency_cm-1": 301, "symmetry": "B2", "relative_intensity": null, "raman_active": true, "kinetic_energy": "Sc 61%, O 21%"}, {"frequency_cm-1": 316, "symmetry": "B1", "relative_intensity": null, "raman_active": true, "kinetic_energy": "O 100%"}, {"frequency_cm-1": 333, "symmetry": "A1 (∥ c)", "relative_intensity": 8, "raman_active": true, "kinetic_energy": "Mo 60%, Sc 30%"}, {"frequency_cm-1": 343, "symmetry": "E (⊥ c)", "relative_intensity": 13, "raman_active": true, "kinetic_energy": "Sc 42%, Mo 25%, O 16%"}, {"frequency_cm-1": 359, "symmetry": "B1", "relative_intensity": null, "raman_active": true, "kinetic_energy": "O 100%"}, {"frequency_cm-1": 393, "symmetry": "E (⊥ c)", "relative_intensity": 3, "raman_active": true, "kinetic_energy": "O 97%"}, {"frequency_cm-1": 394, "symmetry": "A2", "relative_intensity": null, "raman_active": false, "kinetic_energy": "O 100%"}, {"frequency_cm-1": 400, "symmetry": "E (⊥ c)", "relative_intensity": 12, "raman_active": true, "kinetic_energy": "O 94%"}, {"frequency_cm-1": 420, "symmetry": "B2", "relative_intensity": null, "raman_active": true, "kinetic_energy": "O 92%"}, {"frequency_cm-1": 436, "symmetry": "E (⊥ c)", "relative_intensity": 3, "raman_active": true, "kinetic_energy": "O 95%"}, {"frequency_cm-1": 462, "symmetry": "E (⊥ c)", "relative_intensity": 100, "raman_active": true, "kinetic_energy": "O 96%", "motion": "stretches Mo–O"}, {"frequency_cm-1": 474, "symmetry": "A1 (∥ c)", "relative_intensity": 7, "raman_active": true, "kinetic_energy": "O 98%"}, {"frequency_cm-1": 498, "symmetry": "A1 (∥ c)", "relative_intensity": 5, "raman_active": true, "kinetic_energy": "O 100%"}, {"frequency_cm-1": 519, "symmetry": "E (⊥ c)", "relative_intensity": 34, "raman_active": true, "kinetic_energy": "O 89%"}, {"frequency_cm-1": 537, "symmetry": "E (⊥ c)", "relative_intensity": 1, "raman_active": true, "kinetic_energy": "O 98%", "motion": "stretches Mo–O"}, {"frequency_cm-1": 543, "symmetry": "B2", "relative_intensity": null, "raman_active": true, "kinetic_energy": "O 94%"}, {"frequency_cm-1": 555, "symmetry": "B2", "relative_intensity": null, "raman_active": true, "kinetic_energy": "O 96%"}, {"frequency_cm-1": 585, "symmetry": "A1 (∥ c)", "relative_intensity": 0, "raman_active": true, "kinetic_energy": "O 96%", "motion": "stretches Mo–O"}, {"frequency_cm-1": 680, "symmetry": "B2", "relative_intensity": null, "raman_active": true, "kinetic_energy": "O 83%"}, {"frequency_cm-1": 687, "symmetry": "A1 (∥ c)", "relative_intensity": 0, "raman_active": true, "kinetic_energy": "O 99%"}, {"frequency_cm-1": 689, "symmetry": "B2", "relative_intensity": null, "raman_active": true, "kinetic_energy": "O 83%", "motion": "stretches Mo–O"}, {"frequency_cm-1": 771, "symmetry": "A1 (∥ c)", "relative_intensity": 0, "raman_active": true, "kinetic_energy": "O 100%", "motion": "stretches Mo–O"}, {"frequency_cm-1": 805, "symmetry": "B2", "relative_intensity": null, "raman_active": true, "kinetic_energy": "O 99%", "motion": "stretches Mo–O"}]}, "structure": {"cell": {"a": 4.751, "c": 9.599}, "sites": [["Sc", "2a", 0, 0, 0], ["Zr", "2a", 0, 0, 0.3408], ["Mo", "2a", 0, 0, 0.6703], ["O", "4c", 0.1926, 0.1926, 0.8297], ["O", "4c", 0.1921, 0.1921, 0.509], ["O", "4c", 0.2143, 0.2143, 0.1713]], "relaxed_in": "r²SCAN+U (U = 2.7 eV on Mo)", "starting_structure": "a calculated one from the Alexandria database"}, "ground_state": {"method": "r²SCAN+U", "program": "dft", "energy_above_hull_meV_per_atom": 57, "magnetic_order": "antiferromagnetic"}, "notes_on_the_results": {"notes": ["Those differ slightly, which adds to the error of any difference between the runs, and can by itself fail a check.", "The field's k-mesh was a little too coarse. So HSE06's response is corrected by half of the change that PBEsol+U shows from that mesh to a converged one, since HSE06's electronic permittivity changed by about that share in our tests. Uncorrected, the mean electronic permittivity is 5.01. In our tests HSE06's electronic permittivity was 5% below the measured one in MnO, and 7 to 25% below PBEsol+U's in four oxides.", "The Born charges, as means over directions and each element's atoms, are 4.53 for Sc, 6.15 for Zr, 6.99 for Mo and −2.95 for O. A line's dipole needn't follow from the mean Born charges, since their principal values run from 5.30 to 8.28 for Mo and from −5.44 to −1.26 for O."]}, "run_times": {"this_property": ["r²SCAN+U finite-difference Γ-point phonons with their ground state (36 atoms, 32 k-points, spin-polarised): 34 min on 16 vCPUs (Intel Xeon).", "r²SCAN+U single point with Berry-phase polarisation, 55 runs (36 atoms, 54 k-points, spin-polarised): 33 s to 1.8 min each on 16 vCPUs, summing to 59 min.", "HSE06 single point (36 atoms, 12 k-points, spin-polarised): 8.0 min on 16 vCPUs (Intel Xeon).", "HSE06 DFPT permittivity and Born charges with their ground state (36 atoms, 12 k-points, spin-polarised): 1.7 h on 32 vCPUs (Intel Xeon).", "PBEsol+U single point, 2 runs (36 atoms, 24 k-points, spin-polarised): 34 to 37 s each on 4 vCPUs (AMD EPYC).", "PBEsol+U single point (36 atoms, 90 k-points, spin-polarised): 39 s on 16 vCPUs (Intel Xeon).", "PBEsol+U search for the lowest filling of the orbitals (36 atoms, 12 k-points, spin-polarised, light settings): 2.9 min on 4 vCPUs (AMD EPYC).", "PBEsol+U single point with band energies, 3 runs (36 atoms, 90 k-points, spin-polarised): from 27 s (bands at 9 k-points) to 75 s (bands at 24 k-points) on 16 vCPUs, summing to 2.8 min.", "PBEsol+U DFPT permittivity and Born charges with their ground state (36 atoms, 12 k-points, spin-polarised): 4.0 min on 16 vCPUs (Intel Xeon).", "PBEsol+U DFPT permittivity and Born charges with their ground state (36 atoms, 32 k-points, further k-points of its own for the field's response, spin-polarised): 70 s on 16 vCPUs (Intel Xeon).", "Together these used 85 vCPU-hours."]}}